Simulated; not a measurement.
{"formula": "Fe12GaSi3", "space_group": "R-3m", "property": "plasma frequency and Fermi velocity", "method": {"name": "r²SCAN", "program": "The DFT code and BoltzTraP2 26.3.1", "known_error": "In our tests on 28 metals, its plasma frequencies missed the measured ones by 13% in the median and were mostly too high, most of all in the magnets Fe and FeSn, at 1.7 and 2.6 times the measured."}, "notes": ["BoltzTraP2 interpolated the bands from 2475 irreducible k-points. The sums over the Fermi surface are at 300 K, without spin–orbit coupling. The plasma frequency is Drude's, unscreened. All electrons are taken to have one mean free path λ, which isn't calculated. Correlations that make electrons heavier are left out.", "These are the figures of the magnetic order that is given, and can change much with that order.", "The remaining notes are on the crystal's structure and ground state.", "r²SCAN puts the magnetic metals Cr, Fe and Co too low in energy beside many of their compounds, so one that has been made can seem unstable, most of all where that element is among its competing phases.", "r²SCAN can give a metal moments that are too large, or that the real one lacks, and can choose the wrong order."], "values": {"plasma_frequency_eV": 5.62, "rms_fermi_velocity_1e5_m_per_s": 4.48, "resistivity_times_mean_free_path_1e-16_ohm_m2": 8.92, "lowest_plasma_frequency_eV": 5.27, "highest_plasma_frequency_eV": 5.79, "resistivity_times_mean_free_path_along_best_axis_1e-16_ohm_m2": 8.12, "resistivity_times_mean_free_path_along_worst_axis_1e-16_ohm_m2": 11.1, "spin_polarisation_of_current_percent": 73}, "structure": {"cell": {"a": 4.005, "c": 39.329}, "sites": [["Fe", "6c", 0, 0, 0.0636], ["Fe", "6c", 0, 0, 0.1256], ["Fe", "6c", 0, 0, 0.1871], ["Fe", "6c", 0, 0, 0.3108], ["Fe", "6c", 0, 0, 0.3757], ["Fe", "6c", 0, 0, 0.438], ["Ga", "3a", 0, 0, 0], ["Si", "3b", 0, 0, 0.5], ["Si", "6c", 0, 0, 0.2487]], "relaxed_in": "r²SCAN", "starting_structure": "a calculated one, made by putting other elements into a structure from the Materials Project or the Crystallography Open Database and relaxing it with the learned potential PET-OMat"}, "ground_state": {"method": "r²SCAN", "program": "dft", "energy_above_hull_meV_per_atom": 33, "magnetic_order": "ferromagnetic"}, "notes_on_the_results": {"notes": ["The plasma frequency is 5.79 eV in the ab plane and 5.27 along c, with a root mean square of 5.62.", "The resistivity times λ is 8.12 × 10⁻¹⁶ Ω m² in the ab plane and 11.1 along c, with a harmonic mean of 8.92.", "The mean plasma frequency is 5.23 eV for the majority spin and 2.05 eV for the minority spin, which add in squares. In these sums the two spins have 0.19 and 0.49 states per eV and atom, with root-mean-square velocities of 7.85 and 1.93 × 10⁵ m/s. With one relaxation time, the current's spin polarisation is 73%, in favour of the majority spin."]}, "run_times": {"this_property": ["r²SCAN single point with band energies, 24 runs (16 atoms, 1,352 k-points, spin-polarised): from 39 s (bands at 49 k-points) to 2.3 min (bands at 160 k-points) on 16 vCPUs, summing to 26 min.", "BoltzTraP2, band interpolation and Boltzmann transport, 5 runs (16 atoms): from 22 s (23 bands, 111 irreducible k-points) to 63 s (23 bands, 2,475 irreducible k-points) on 4 vCPUs (Intel Xeon), summing to 2.7 min.", "Together these used 7.1 vCPU-hours."]}}